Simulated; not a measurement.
{"formula": "Zr6N", "space_group": "P-31m", "property": "electron–phonon coupling and superconductivity", "method": {"name": "Harmonic phonons and their coupling to the electrons by linear response in r²SCAN, without spin–orbit coupling, and then the isotropic Eliashberg equations, with an assumed μ* of 0.13, the conventional value (arXiv:cond-mat/9604124), which we take at the phonons' root mean square energy", "program": "dft", "known_error": "In our tests on 39 superconductors it gave 0.3 to 5.5 times the measured transition temperature, and typically 1.3 times, on 20 its λ was typically 1.5 times the value inferred from experiment, and a few metals that hardly superconduct, or don't, got transitions of up to 12 K."}, "notes": ["The mesh of phonons stands for a supercell 11 Å wide. The electrons' smearing of 0.4 eV, with which the phonons were calculated, can hide a weak charge-density wave. For the sums over the Fermi surface, the phonons and their coupling were interpolated onto a much denser mesh.", "Our own script gets the gap at 0 K, which is Δ and not 2Δ, from the isotropic transition by Mitrović's fit, the coherence length from that gap, and the penetration depth from λ and the plasma energy, as means over directions for a crystal without defects."], "caution": "Some of these results are doubtful; see the notes after them.", "structure": {"cell": {"a": 5.686, "c": 5.177}, "sites": [["Zr", "6k", 0.3255, 0, 0.2494], ["N", "1a", 0, 0, 0]], "relaxed_in": "r²SCAN", "starting_structure": "a calculated one, made by putting other elements into a structure from the Materials Project or the Crystallography Open Database and relaxing it with the learned potential PET-OMat"}, "values": {"electron_phonon_coupling_lambda": 0.59, "lambda_by_the_element_that_moves": {"Zr": 0.56, "N": 0.03}, "three_lowest_branches_share_of_lambda_percent": 19, "most_strongly_coupled_share_of_the_zone_that_gives_half_of_lambda_percent": 44, "superconducting_temperature_K": 2.7, "superconducting_temperature_at_other_mu_star_K": {"0.10": 4.0, "0.16": 1.7}, "superconducting_temperature_anisotropic_K": 3.4, "superconducting_temperature_by_mcmillans_formula_K": 3.0, "superconducting_temperature_by_allen_and_dynes_formula_K": 3.1, "superconducting_gap_meV": 0.42, "gap_spread_percent": 77, "london_penetration_depth_nm": 100, "coherence_length_nm": 75, "sommerfeld_coefficient_with_phonon_enhancement_mJ_per_K2_per_mol_of_formula_units": 23, "states_of_both_spins_at_fermi_level_per_eV_per_atom": 0.87, "plasma_energy_eV": 2.5, "root_mean_square_fermi_speed_1e6_m_per_s": 0.24, "coupling_weighted_logarithmic_mean_phonon_energy_meV": 17, "coupling_weighted_root_mean_square_phonon_energy_meV": 21, "lambda_times_mean_square_phonon_energy_meV2": 250, "phonon_energy_below_which_half_of_lambda_lies_meV": 17, "highest_phonon_energy_meV": 60}, "ground_state": {"method": "r²SCAN", "program": "dft", "energy_above_hull_meV_per_atom": 18, "magnetic_order": "none"}, "notes_on_the_results": {"notes": ["The anisotropic transition temperature is from equations that let the gap vary over the Fermi surface, and follow the density of states away from the Fermi level. At a quarter of that temperature, the middle 90% of the states at the Fermi level have gaps of 0.23 to 0.61 meV, a spread of 77% of their mean.", "With an eighth of the points on the mesh for the Fermi surface, λ comes out within 1%, and the transition within 0.1 K. The full mesh's density of states is within 3% of the converged one. The phonons' own mesh wasn't refined. At q = (0, 0, 0.5) and q = (0.5, 0, 0.5) in the reciprocal axes of the cell that is given, where a distortion would double the primitive cell, the phonons are merely interpolated, so an instability there could be missed."]}, "run_times": {"this_property": ["r²SCAN single point, 2 runs (7 atoms): 3 s (80 k-points) and 16 s (768 k-points) on 4 vCPUs.", "r²SCAN relaxation (7 atoms, 7×7×7 k-mesh, 2 steps): 15 s on 4 vCPUs (Intel Xeon Platinum 8259CL).", "r²SCAN DFPT electron–phonon coupling with its ground state, Boltzmann resistivity and Eliashberg equations (7 atoms, 324 k-points, 12-point q-mesh, 6,144-point fine k- and q-mesh): 6.0 min on 60 vCPUs (AMD EPYC).", "Together these used 6.0 vCPU-hours."]}}